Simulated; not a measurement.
{"formula": "AuSb2Se", "space_group": "C2/m", "property": "plasma frequency and Fermi velocity", "method": {"name": "r²SCAN", "program": "The DFT code and BoltzTraP2 26.3.1", "known_error": "In our tests on 28 metals, its plasma frequencies missed the measured ones by 13% in the median and were mostly too high, most of all in the magnets Fe and FeSn, at 1.7 and 2.6 times the measured."}, "notes": ["BoltzTraP2 interpolated the bands from 573 irreducible k-points. The sums over the Fermi surface are at 300 K, without spin–orbit coupling. The plasma frequency is Drude's, unscreened. All electrons are taken to have one mean free path λ, which isn't calculated. Correlations that make electrons heavier are left out."], "values": {"plasma_frequency_eV": 8.22, "rms_fermi_velocity_1e5_m_per_s": 11.2, "resistivity_times_mean_free_path_1e-16_ohm_m2": 8.69, "lowest_plasma_frequency_eV": 8.18, "highest_plasma_frequency_eV": 8.26, "resistivity_times_mean_free_path_along_best_axis_1e-16_ohm_m2": 8.57, "resistivity_times_mean_free_path_along_worst_axis_1e-16_ohm_m2": 8.76}, "structure": {"cell": {"a": 6.962, "b": 4, "c": 7.36, "beta": 107.78}, "sites": [["Au", "2a", 0, 0, 0], ["Sb", "4i", 0.2593, 0, 0.7737], ["Se", "2d", 0, 0.5, 0.5]], "relaxed_in": "r²SCAN", "starting_structure": "a calculated one from the Alexandria database"}, "ground_state": {"method": "r²SCAN", "program": "dft", "energy_above_hull_meV_per_atom": 110, "magnetic_order": "none"}, "notes_on_the_results": {"notes": ["The plasma frequency is 8.26 eV along c, 8.22 normal to the bc plane and 8.18 along b, with a root mean square of 8.22. On their own k-mesh, these sums have 0.50 states per eV and atom at the Fermi level.", "The resistivity times λ is 8.57 × 10⁻¹⁶ Ω m² at 6° from the normal to the ab plane, 8.74 at 6° from a and 8.76 along b, with a harmonic mean of 8.69.", "The remaining notes are on the crystal's structure and ground state.", "The crystal's structure is within 0.1 Å of space group R-3m."]}, "run_times": {"this_property": ["r²SCAN single point with band energies, 2 runs (4 atoms, 500 k-points): 24 s (bands at 320 k-points) and 32 s (bands at 209 k-points) on 4 vCPUs (Intel Xeon).", "r²SCAN single point with band energies (4 atoms, 500 k-points, bands at 573 k-points): 14 s on 16 vCPUs (Intel Xeon).", "BoltzTraP2, band interpolation and Boltzmann transport, 2 runs (4 atoms, 4 bands): 8 s (573 irreducible k-points) and 10 s (209 irreducible k-points) on 4 vCPUs (AMD EPYC).", "Together these used 8.7 vCPU-minutes."]}}